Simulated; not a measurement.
{"formula": "YB2", "space_group": "P6/mmm", "property": "relaxed structure and ground state", "method": {"name": "r²SCAN", "program": "VASP 6.6.1", "in_general": "The crystal is relaxed with density functional theory in VASP, a plane-wave PAW code, using r²SCAN, a meta-GGA functional, with spin. DFT starts from a learned potential's guess (PET-MAD or PET-OMat) where that lies near the starting structure, and from the starting structure too where the guess goes far. A few collinear magnetic orders are tried wherever a moment survives, and the relaxation keeps the starting symmetry unless such an order lowers it. All this is at 0 K, for perfectly ordered crystals, without zero-point energy, spin–orbit coupling, a Hubbard U or long-range dispersion forces. VASP gives the energies, forces and stresses, and our own optimiser moves the atoms and the cell, with the stress corrected for the finite cutoff."}, "structure": {"cell": {"a": 3.301, "c": 3.863}, "sites": [["Y", "1a", 0, 0, 0], ["B", "2d", "1/3", "2/3", 0.5]], "relaxed_in": "r²SCAN", "starting_structure": "a measured one from the Crystallography Open Database", "before_relaxation": {"space_group": "P6/mmm", "cell": {"a": 3.304, "c": 3.846}, "sites": [["Y", "1a", 0, 0, 0], ["B", "2d", "1/3", "2/3", 0.5]]}}, "values": {"volume_Å3_per_atom": 12.15, "density_g_per_cm3": 5.04, "formation_energy_eV_per_atom": -0.635, "cohesive_energy_eV_per_atom": 6.12, "band_gap_eV": 0.0, "magnetic_order": "none"}, "measured": ["Measured at an unlisted temperature: a = 3.304 Å and c = 3.846 Å (High Temperatures-High Pressures 22, 453, 1990; COD 1510853). The relaxed volume is 0.3% larger."], "notes_on_the_results": {"notes": ["Relaxed YB₂: space group P6/mmm, 3 atoms in the primitive cell, 12.15 Å³ per atom, 5.04 g/cm³", "Neighbours: Y has 12 B at 2.71 Å and 6 Y at 3.30 Å. B has 3 B at 1.91 Å and 6 Y at 2.71 Å.", "Formation energy: −0.635 eV per atom, from hcp Y (space group P6_3/mmc, ferromagnetic in r²SCAN, unlike the real metal; the moments lower it by about 40 meV per atom) and α-rhombohedral B (space group R-3m).", "Cohesive energy: 6.12 eV per atom, from free atoms. The elements' own are Y 4.13, B 6.16.", "Magnetism: no moments. No lower state came from starting with parallel spins.", "Band gap (r²SCAN): none, so it is a metal. The density of states at the Fermi level, averaged over about 0.1 eV, is 0.28 per eV per atom."]}, "run_times": {"this_calculation": ["VASP, r²SCAN single point, 3 runs (3 atoms, light settings): from 21 s (800 k-points) to 30 s (800 k-points, spin-polarised) on 4 vCPUs, summing to 74 s.", "The learned potential PET-OMat, finite-difference Hessian to precondition DFT's relaxation, 2 runs (3 atoms): 9 to 11 s each on 4 vCPUs (Intel Xeon).", "VASP, r²SCAN relaxation, 2 runs (3 atoms, 2 steps): 44 s (648 k-points) and 79 s (3,584 k-points) on 4 vCPUs.", "VASP, r²SCAN single point with band energies (3 atoms, 1,440 k-points, bands at 248 k-points): 71 s on 4 vCPUs (AMD EPYC).", "Together these used 19 vCPU-minutes."]}}